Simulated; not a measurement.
{"formula": "Ca2SiS4", "space_group": "Ama2", "property": "relaxed structure and formation energy", "method": {"name": "r²SCAN", "program": "dft", "known_error": "On compounds other than oxides and halides in our tests, it missed measured formation enthalpies by 0.06 eV per atom and volumes by 1.6% on average. Its competing phases and elements may have used any of our builds. Put on one zero, their energies agreed within 0.13 meV per atom in nine of ten, but about one magnetic run in fifty ended in another state."}, "notes": ["A learned potential took the relaxation's first steps, and DFT finished it. No distortion of lower symmetry was looked for, except any that an order of spins or orbitals brings, so the crystal may be unstable against one.", "The hull is built from a list of measured and predicted phases of these elements, in the same method. Most of those were relaxed by a learned potential and then loosely by DFT, which in a few left the potential's cell as it was.", "A label such as Ca1 counts that element's sites, in the structure's order.", "The formation energy is relative to fcc Ca, diamond Si and orthorhombic S₈.", "The gap in r²SCAN is typically 20 to 30% too narrow, by our tests."], "structure": {"cell": {"a": 9.447, "b": 9.845, "c": 6.836}, "sites": [["Ca", "4a", 0, 0, 0], ["Ca", "4b", 0.25, 0.1885, 0.4451], ["Si", "4b", 0.25, 0.2695, 0.9593], ["S", "4b", 0.25, 0.0787, 0.8093], ["S", "4b", 0.25, 0.4268, 0.7433], ["S", "8c", 0.0671, 0.2739, 0.1395]], "relaxed_in": "r²SCAN", "before_relaxation": {"source": "a calculated one from the Open Quantum Materials Database", "space_group": "Ama2", "cell": {"a": 9.465, "b": 9.863, "c": 6.839}, "sites": [["Ca", "4a", 0, 0, 0], ["Ca", "4b", 0.25, 0.1885, 0.4441], ["Si", "4b", 0.25, 0.2702, 0.9594], ["S", "4b", 0.25, 0.0786, 0.8085], ["S", "4b", 0.25, 0.4277, 0.7417], ["S", "8c", 0.0665, 0.2736, 0.141]]}}, "values": {"formation_energy_eV_per_atom": -1.734, "energy_above_hull_meV_per_atom": 38, "cohesive_energy_eV_per_atom": 4.68, "band_gap_eV": 3.55, "gap_is_direct": false, "least_direct_gap_eV": 3.61, "density_g_per_cm3": 2.47, "volume_Å3_per_atom": 22.71, "magnetic_order": "none", "dimensions_of_bonding": 3, "is_polar": true, "nearest_neighbours_Å": {"Si–S": 2.12, "Ca–S": 2.71}, "neighbours": {"Ca1": "8 S (6 at 2.81 to 2.98 and 2 at 3.38 Å) [CaS₈ triangular dodecahedron]", "Ca2": "7 S at 2.71 to 3.30 Å [1 more S at 3.95 Å]", "Si": "4 S (2 at 2.12 and 2 at 2.14 Å) [SiS₄ tetrahedron]", "S1": "1 Si at 2.14 Å and 3 Ca (1 at 2.71 and 2 at 2.81 Å)", "S2": "1 Si at 2.14 Å and 4 Ca (1 at 2.92, 2 at 2.98 and 1 at 3.11 Å)", "S3": "1 Si at 2.12 Å and 4 Ca (2 at 2.84 to 2.93 and 2 at 3.30 to 3.38 Å)"}, "shortest_distances_of_other_pairs_Å": {"Ca–Si": 3.42, "Ca–Ca": 3.89}, "lowest_mixture_of_other_formulas": [{"formula": "CaS", "space_group": "Fm-3m", "share_of_atoms": 0.571, "formation_energy_eV_per_atom": -2.461, "structure_is_from": "the Materials Project"}, {"formula": "SiS2", "space_group": "Ibam", "share_of_atoms": 0.429, "formation_energy_eV_per_atom": -0.759, "structure_is_from": "the Materials Project"}], "energy_above_that_mixture_meV_per_atom": -3}, "notes_on_the_results": {"notes": ["Through its 8 S, Ca1 shares faces with 2 Ca, edges with 6 Ca and 2 Si, and corners with 4 Ca and 4 Si. Through its 7 S, Ca2 shares faces with 2 Ca, edges with 4 Ca and 2 Si, and corners with 6 Ca and 3 Si. Through its 4 S, Si shares edges with 4 Ca, and corners with 7 Ca.", "The crystal lies 38 meV per atom above another structure of this formula, one from the Materials Project in space group Pnma. That structure has a formation energy of −1.772 eV per atom and 24.7 Å³ per atom, and is listed with 28 atoms in its primitive cell. On its own mesh of k-points, that structure's gap is 3.6 eV in r²SCAN. The Materials Project or the COD lists a sample in that space group.", "No moments survive from a start with parallel spins.", "The band gap is indirect, from the zone-boundary point k = (0, 1, 0) to the zone-boundary point k = (0, 0.5, 0.5). The least direct gap lies at the zone-boundary point k = (0, 1, 0). Here k is in the reciprocal axes of the conventional cell."]}, "run_times": {"relaxation_and_ground_state": ["The learned potential PET-MAD, first guess at the structure, which DFT may not use (14 atoms): 12 s on 4 vCPUs (AMD EPYC).", "r²SCAN single point, 2 runs (14 atoms): 14 s (32 k-points, spin-polarised) and 18 s (144 k-points) on 4 vCPUs (AMD EPYC).", "r²SCAN relaxation (14 atoms, 32 k-points, 5 steps): 17 s on 4 vCPUs (AMD EPYC).", "r²SCAN single point with band energies (14 atoms, 32 k-points, bands at 57 k-points): 10 s on 16 vCPUs (AMD EPYC).", "r²SCAN single point with band energies (14 atoms, 32 k-points, bands at 18 k-points): 12 s on 4 vCPUs (AMD EPYC).", "Together these used 7.5 vCPU-minutes."]}}